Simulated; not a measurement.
{"title": "Diffusion of Zr through Ti₃SiC₂, by Si vacancies", "series": ["Guests in Ti₃SiC₂, on the Si site", "Zr in conducting carbides, on a non-metal's site"], "method": "Plane-wave PAW DFT in our DFT code, in a neutral periodic cell of the ideal crystal, of fixed size, at 0 K, with no zero-point energy or spin–orbit coupling. The learned potential PET-OMat-S 1.0 proposed starting structures, and gives none of the values. r²SCAN relaxed them with quicker settings: a 2×2×2 k-mesh, a smearing of 0.2 eV, coarser grids, larger cores for a host's late metals, and plane waves that fade out around 390 eV. r²SCAN's energies are single points at those structures, on a 6×6×4 mesh (interpolated from a coarser one) with that cutoff at 390 eV and a search for lower electronic and magnetic states, and are extrapolated from a smearing of 0.1 eV to none. PBEsol, RPBE and optB86b-vdW gave single points on the coarse mesh, with spin only where r²SCAN has moments and with those structures stretched to each one's own lattice, and take r²SCAN's correction for the mesh.", "search": "The potential found 6 forms and tried 36 paths between them. r²SCAN then made 7 relaxations, screened the saddles that could matter by single points, and made 4 climbing-image elastic bands, from bent starts. No saddle's vibrations were calculated. The search allows one vacancy, within 6.1 Å of the guest, and at most one host atom on a wrong site, so it leaves out clusters of vacancies. This is diffusion through the perfect lattice, while in a real film grain boundaries are often much faster.", "definitions": "The migration barrier is the highest saddle of the lowest path found on which the guest can travel without end, over the defect's lowest form. The pair has to travel as a whole, so the vacancy must also get round the guest, or leave it and come back. A binding energy is positive where the two attract. The activation energies are the highest saddle over the lone guest on its site, with and without the cost of making the vacancy, and hold at low temperature while few guests are paired. But where a vacancy costs less than the binding energy, most guests on these sites are paired in equilibrium, so the one with equilibrium vacancies counts from the pair, and equals the migration barrier. Clusters aren't allowed for. A guest that prefers another sort of site has to pay that difference too. A removed host atom joins its own pure element (hexagonal close-packed Ti; diamond-cubic Si; diamond), so energies for different sites aren't for one equilibrium. A relaxation volume is by how much the defect would swell the crystal at a fixed shape (which the bulk modulus also assumes), and directions are on the conventional cell's three axes.", "known_errors": "Against measurements, the main method's activation energies with equilibrium vacancies, taken at a pure element's chemical potential or midway between the two and not at these records' narrower limits, were 51% off on average (2.25 eV, and at worst 101% too high, for Mo in MoSi₂) for 10 cases in TiC, ZrC, NbC, NiAl, MoSi₂, TiSi₂, CoSi₂ and TiN, and 9 were too high. That misses our mark for the values. The other functionals erred alike. The cell's size and the search's limits explain a part. The rest, which wasn't tested, is probably that real samples are off stoichiometry, and diffuse by clusters of defects or along boundaries. So diffusion in a real film may be many decades faster. The barrier wasn't checked apart from the other terms. In tests, a final mesh 1.6 times as dense moved 9 barriers by 0.01 eV on average (0.4% of their size, and 0.03 eV at most), and 21 vacancies' formation energies by 0.03 eV on average (1.4% of their size, and 0.13 eV at most). Cells of twice the size moved 14 barriers by 0.09 eV on average (3.0% of their size, and 0.39 eV at most), and 12 vacancies' formation energies by 0.07 eV on average (2.3% of their size, and 0.29 eV at most). VASP in our DFT code's place moved 7 barriers by 0.01 eV on average (0.3% of their size, and 0.02 eV at most), and 4 vacancies' formation energies by 0.01 eV on average (0.3% of their size, and 0.02 eV at most). The search can miss a lower path or form. Of 53 routes that a test searched again, twice as hard and with other potentials, 4 ended with a saddle or a resting form over 0.1 eV lower, and 2 with one that much higher, by up to 23% of the barrier. Binding energies are less sure in proportion. The denser mesh moved 7 of them by 0.03 eV on average (9% of their size, and 0.06 eV at most), and the larger cells moved 10 by 0.04 eV (10%, and 0.14 eV at most).", "host": {"name": "Ti₃SiC₂", "structure": "layered MAX phase", "space_group": "P6_3/mmc (194)", "r²SCAN lattice constants, Å": [3.067, 3.067, 17.681], "r²SCAN bulk modulus, GPa": 193, "supercell": "192 sites, at least 12.27 Å from their images", "formation energy, eV per atom": {"r²SCAN": -0.97, "PBEsol": -0.93, "RPBE": -0.86, "optB86b-vdW": -0.93}, "r²SCAN mean Bader charges, e": {"Ti": 1.62, "Si": -1.04, "C": -1.92}}, "values": {"migration barrier, eV": {"r²SCAN": 1.08, "PBEsol": 1.01, "RPBE": 0.98, "optB86b-vdW": 0.99}, "vacancy's formation energy, eV": {"against pure Si": {"r²SCAN": 2.04, "PBEsol": 2.48, "RPBE": 1.96, "optB86b-vdW": 2.3}}, "activation energy with equilibrium vacancies, eV": {"against pure Si": {"r²SCAN": 3.2, "PBEsol": 3.54, "RPBE": 3.0, "optB86b-vdW": 3.36}}, "binding energy of the lowest pair, eV": {"r²SCAN": -0.07, "PBEsol": -0.05, "RPBE": -0.06, "optB86b-vdW": -0.07}, "activation energy at a fixed concentration of vacancies, eV": {"r²SCAN": 1.15, "PBEsol": 1.06, "RPBE": 1.04, "optB86b-vdW": 1.07}, "r²SCAN binding energy of a pair 5.31 Å apart, eV": -0.07, "the path's highest hop that moves the guest": {"in which": "the guest moves 3.03 Å", "its top over the lowest pair, eV": {"r²SCAN": 1.08, "PBEsol": 1.01, "RPBE": 0.98, "optB86b-vdW": 0.99}}, "directions": "That barrier is for travel within the (0 0 1) plane or any equivalent. No way in all three dimensions was established. A vacancy that goes further than 6.1 Å from the guest wasn't tried, and might open more directions at that barrier.", "agreement": "r²SCAN, PBEsol, RPBE and optB86b-vdW put the migration barrier from 0.98 to 1.08 eV, a spread of 9% of r²SCAN's value."}, "rates": {"about": "Each is log₁₀ of a rate in s⁻¹, as ν exp(−E/kT) with that functional's energy. ν is 2.4 THz, the frequency in a sine-shaped well of the limiting hop's r²SCAN height, length and mass. That leaves out the entropy and the number of equivalent hops, which can add two or more decades, and an error of 0.1 eV is 0.75 decades at 400 °C.", "one pair's passages over the highest saddle": {"100 °C": {"r²SCAN": -2.2, "PBEsol": -1.2, "RPBE": -0.9, "optB86b-vdW": -1.0}, "400 °C": {"r²SCAN": 4.3, "PBEsol": 4.8, "RPBE": 5.0, "optB86b-vdW": 5.0}, "800 °C": {"r²SCAN": 7.3, "PBEsol": 7.7, "RPBE": 7.8, "optB86b-vdW": 7.7}}}, "the lowest form, in r²SCAN": {"form": "The guest is on a site of Si, 0.09 Å from its centre. Empty site: Si (5.4 Å from the guest).", "guest's nearest atoms' distances, Å": {"Ti": [2.73, 2.73, 2.79, 2.79, 2.82, 2.82], "Si": [2.94, 2.96, 2.97, 3.0, 3.01, 3.02]}, "guest's Bader charge, e": 0.39, "guest's Bader volume, Å³": 18.1, "guest's moment, μB": 0.0, "relaxation volume, Å³": 7.0, "atoms around the guest (x y z from it, Å)": "Ti 1.47 0.88 2.12; Ti 1.47 0.88 -2.12; Ti -0.09 -1.81 2.12; Ti -0.09 -1.81 -2.12; Ti -1.63 0.87 2.12; Ti -1.63 0.87 -2.12; Si 2.94 0.06 0.00; Si 1.49 2.55 0.00; Si 1.31 -2.67 0.00; Si -1.57 -2.55 0.00; Si -1.66 2.51 0.00; Si -3.02 -0.05 0.00"}, "the highest saddle, in r²SCAN": {"on a hop in which": "the guest moves 3.03 Å", "guest's nearest atoms' distances, Å": {"Ti": [2.52, 2.52, 2.96, 2.96, 2.97, 2.97], "Si": [2.65, 2.73], "C": [3.26, 3.26]}, "guest's Bader charge, e": 0.15, "guest's Bader volume, Å³": 22.5, "guest's moment, μB": 0.0, "relaxation volume, Å³": 8.4, "atoms around the guest (x y z from it, Å)": "Ti -1.06 -0.62 2.20; Ti -1.06 -0.63 -2.20; Si 2.30 1.32 0.00; Si -2.36 -1.38 0.00; Ti 0.57 2.05 2.06; Ti 0.57 2.05 -2.06; Ti 2.07 -0.55 2.06; Ti 2.07 -0.55 -2.06; C 0.54 0.30 3.20; C 0.54 0.30 -3.20"}, "path": {"about": "Energies here are r²SCAN's with the quicker settings, over form A, which is the lowest with the final ones. These hops can be repeated without end, and each round advances the guest by 2.66 Å along [1 2 0] on average.", "forms": {"A": {"energy, eV": 0.0, "form": "The guest is on a site of Si, 0.09 Å from its centre. Empty site: Si (5.4 Å from the guest)."}, "B": {"energy, eV": 0.08, "form": "The guest is on a site of Si, 0.04 Å from its centre. Empty site: Si (3.1 Å from the guest)."}}, "hops": [{"from": "A", "to": "B", "in which": "an atom of Si moves 3.04 Å", "top, eV": 0.78}, {"from": "B", "to": "B", "in which": "the guest moves 3.03 Å", "top, eV": 1.09}, {"from": "B", "to": "B", "in which": "an atom of Si moves 2.57 Å", "top, eV": 0.22}, {"from": "B", "to": "A", "in which": "an atom of Si moves 3.04 Å", "top, eV": 0.78}]}, "run_times": ["r²SCAN relaxation of the perfect supercell, in our DFT code (192 atoms): 189 s on 16 vCPUs (AMD EPYC).", "r²SCAN single points at the full cutoff, on the fine mesh with a search for lower electronic states, and on the coarse mesh, in our DFT code, 2 runs (191 to 192 atoms): 1,131 to 1,144 s each on 32 vCPUs (AMD EPYC, Intel Xeon).", "single points in PBEsol, RPBE, optB86b-vdW, in our DFT code, 2 runs (191 to 192 atoms): 349 to 435 s each on 8 vCPUs (AMD EPYC, Intel Xeon).", "relaxations of a reference crystal or molecule in each functional, in our DFT code, 10 runs (2 to 12 atoms): 4 to 38 s each on 8 vCPUs (AMD EPYC).", "a search for forms and paths with the learned potential PET-OMat-S 1.0, which only proposes structures (191 atoms): 665 s on 8 vCPUs (AMD EPYC).", "a stretch of the search for the lowest path, which is many r²SCAN relaxations and elastic bands, in our DFT code (191 atoms): 161 s on one H100.", "r²SCAN single points at the full cutoff, on the fine mesh with a search for lower electronic states, and on the coarse mesh, in our DFT code, 4 runs (191 to 192 atoms): 53 to 59 s each on one H100.", "single points in PBEsol, RPBE, optB86b-vdW, in our DFT code, 2 runs (191 to 192 atoms): 13 to 30 s each on one H100.", "a search for single sites' forms with the learned potential PET-OMat-S 1.0, which only proposes structures, 2 runs (191 to 192 atoms): 76 to 1,335 s each on 4 vCPUs (AMD EPYC, Intel Xeon).", "r²SCAN relaxations of one site, in our DFT code, 2 runs (191 to 192 atoms): 210 to 247 s each on 8 vCPUs (AMD EPYC, AMD EPYC 9755)."]}